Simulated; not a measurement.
{"formula": "SrCoRuSi2", "space_group": "I-4m2", "property": "orbital make-up of the electronic states", "method": {"name": "r²SCAN, with Löwdin's projections of the states", "program": "our DFT code", "known_error": "In our tests on 61 crystals, our DFT code and VASP agreed within 0.05 eV on a centre and 1 point on a share nine times in ten, but another choice of orbitals often changes a share by 10 to 60% of itself, and typically moves a centre by 0.1 eV, or by 0.3 for an early metal's d and 0.7 for a metal's p."}, "notes": ["Our DFT code projects the states on free atoms' orbitals, made orthogonal by Löwdin's method, and our own script averages over energy, so counts and shares are approximate.", "A shell's centre is the mean energy of the middle 80% of its filled states, over all its element's atoms, and its marks are the means around their 10% and 90% points. Its count includes its share of the bonds, so a formally empty shell has one too.", "Energies are from the Fermi level, and states are counted down to −12 eV, or −17 for Si 3p. A shell may have gaps between its marks, so its centre is a mean and needn't be a level. Weight in a distant band can pull a mark far out, and the centre too.", "Densities of states are of both spins, and are converged to about 5%, except beside narrow peaks and in dips. Those at the Fermi level are averaged over about 0.1 eV, so beside a steep edge they take in its tail.", "The rest of the states lies in shells that aren't named, such as most elements' outer s, or in no orbital, as between the atoms. Most metals' empty p shells aren't projected on, so their neighbours' counts and shares take in part of that weight.", "The empty d shell of Sr is projected on for the shares, and not for the counts.", "The d shell of Sr is wide enough to take in part of the neighbours' states, so its weight at the Fermi level can be too high.", "The remaining notes are on the crystal's structure and ground state.", "r²SCAN puts the magnetic metals Cr, Fe and Co too low in energy beside many of their compounds, so one that has been made can seem unstable, most of all where that element is among its competing phases."], "values": {"filled_shells": {"Co 3d": {"electrons_per_atom": 8.1, "centre_eV": -1.6, "lower_mark_eV": -3.3, "upper_mark_eV": -0.7}, "Ru 4d": {"electrons_per_atom": 7.7, "centre_eV": -2.71, "lower_mark_eV": -5.1, "upper_mark_eV": -0.9}, "Si 3p": {"electrons_per_atom": 3.0, "centre_eV": -3.15, "lower_mark_eV": -5.0, "upper_mark_eV": -1.2}}, "states_at_the_fermi_level_per_eV_per_atom": 0.44, "mean_states_per_eV_per_atom_in_ranges_from_the_fermi_level": {"−1.5 to 0 eV": 1.01, "−0.3 to 0 eV": 0.57, "0 to 0.3 eV": 0.35, "0 to 1.5 eV": 0.46}, "shares_at_the_fermi_level_percent": {"Co 3d": 25, "Ru 4d": 25, "Si 3p": 24, "Sr 4d": 16, "the rest": 11}, "states_at_the_fermi_level_per_eV_per_atom_of_its_element": {"Sr 4d": 0.34, "Co 3d": 0.54, "Ru 4d": 0.54, "Si 3p": 0.27}}, "structure": {"cell": {"a": 4.078, "c": 10.5}, "sites": [["Sr", "2a", 0, 0, 0], ["Co", "2c", 0, 0.5, 0.25], ["Ru", "2d", 0, 0.5, 0.75], ["Si", "4e", 0, 0, 0.3536]], "relaxed_in": "r²SCAN", "starting_structure": "a calculated one from the Alexandria database"}, "ground_state": {"method": "r²SCAN", "program": "our DFT code", "energy_above_hull_meV_per_atom": 19, "magnetic_order": "none"}, "notes_on_the_results": {"notes": ["Within 1.5 eV of the Fermi level the density of states, per eV and atom and averaged over about 0.1 eV, is highest (1.60) at −1.25 eV. It stays above half of that from −2.12 to −0.73 eV, which reaches beyond those 1.5 eV. Within 1.5 eV of the Fermi level it is lowest (0.28) at +0.50 eV."]}, "run_times": {"this_property": ["Our DFT code, r²SCAN single point with density of states, 2 runs (5 atoms, 9×9×9 k-mesh, 17×17×17 k-mesh for the density of states): 38 to 49 s each on 4 vCPUs (AMD EPYC).", "Of these, the runs added for the analysis of the shells (methods run: r²SCAN) used 3.3 vCPU-minutes.", "Of these, the runs added for the analysis of the Fermi level (methods run: r²SCAN) used 2.5 vCPU-minutes.", "A calculation may also rest on runs that weren't added for it."]}}